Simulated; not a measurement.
{"formula": "InCrO4F", "space_group": "C2/m", "property": "elastic stiffness", "method": {"name": "r²SCAN, from the stresses under small strains with the atoms relaxed, at 0 K", "program": "dft", "known_error": "In our tests of r²SCAN on semiconductors and insulators without moments, the bulk modulus was typically 6% from the measured one (167 crystals), and the shear modulus 4%, mostly too high (57)."}, "notes": ["The remaining notes are on the crystal's structure and ground state.", "In a chromate or an alkali metal's vanadate, the gap in r²SCAN can be too wide, as four were by 15 to 23% in our tests."], "caution": "Some of these results are doubtful; see the notes after them.", "structure": {"cell": {"a": 8.607, "b": 6.9, "c": 8.431, "beta": 119.31}, "sites": [["In", "4i", 0.1744, 0, 0.2082], ["Cr", "4i", 0.3528, 0, 0.6885], ["O", "4i", 0.1998, 0, 0.4724], ["O", "4i", 0.4515, 0, 0.2982], ["O", "8j", 0.1703, 0.3081, 0.2114], ["F", "4i", 0.1065, 0, 0.9325]], "relaxed_in": "r²SCAN", "starting_structure": "a calculated one from the Alexandria database"}, "values": {"bulk_modulus_GPa": null, "shear_modulus_GPa": null, "young_modulus_GPa": null, "poisson_ratio": null, "elastically_stable": null, "elastic_constants_GPa": null, "density_g_per_cm3": 3.8}, "ground_state": {"method": "r²SCAN", "program": "dft", "energy_above_hull_meV_per_atom": 0, "magnetic_order": "none"}, "notes_on_the_results": {"notes": ["A strain of about 1% moves atoms by up to 0.44 Å, and that cell ends about 2 meV per atom below the relaxed crystal. So the crystal is unstable, or only a small barrier keeps it from a lower structure, and there are no reliable elastic constants. Atoms of the site O2, counting that element's sites in the structure's order, move furthest, one of them roughly along b, under the strain ε₂ = −1%, ε₄ = +1.5% (x along a and y in the plane of a and b).", "A linear fit to the stresses all the same gives, in GPa, C₁₁ = 33.2, C₁₂ = 1.3, C₁₃ = 14.7, C₂₂ = 106, C₂₃ = 10.0, C₃₃ = 66.6, C₄₄ = −6.7, C₅₅ = 9.5, C₆₆ = −5.5, C₁₅ = −4.9, C₂₅ = −6.2, C₃₅ = 11.7, C₄₆ = 20.5 (atoms relaxed under strains of about 1%, x along a and y in the plane of a and b). By those the crystal would be mechanically unstable. These numbers may be far off, and don't count as results.", "That fit includes the lower structure's stress, so its numbers aren't this crystal's."]}, "run_times": {"this_property": ["r²SCAN relaxation in a fixed cell for the elastic constants, 8 runs (14 atoms, 98 k-points): from 15 s (6 steps) to 52 s (7 steps) on 16 vCPUs (AMD EPYC), summing to 3.3 min."]}}